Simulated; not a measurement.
{"reaction": "Zr(NCO)(OMe)3 → Zr(OMe)3 + NCO", "what": "Loss of NCO from (isocyanato)trimethoxozirconium as a radical, in the gas", "ligands": {"NCO": "isocyanato", "OMe": "methoxo"}, "about": "Each species is calculated as one uncharged molecule in vacuum, in its lowest form found, whatever its form in a real solid, liquid or vapour. Molecules are chosen to fill series, and some have never been made.", "series": ["Loss of NCO from M(NCO)(OMe)3 as a radical, in the gas", "Loss of X from Zr(OMe)3X as a radical, in the gas", "Loss of NCO from Zr(NCO)Z3 as a radical, in the gas"], "method": {"program": "The DFT code, in Gaussian basis sets, with all electrons and scalar relativity (X2C).", "structures": "Shapes, conformers and spins were searched with the learned potential OrbMol-v2. The lowest few of each spin were then relaxed in PBE0-D3(BJ), which also gave the harmonic vibrations. That used x2c-TZVPPall on C and H, and the energies' basis on other atoms.", "energies": "Single points on those structures, each with a search for lower electronic states, in x2c-TZVPPall (quadruple zeta from K on) with added diffuse functions, and with no counterpoise correction. Open shells are unrestricted, and so is a singlet where that lowers it. Each species has the spin that is lowest in ωB97M-V, which is the main method. ωB97M(2) is a double hybrid. Its second-order term can fail badly for a partly filled d shell, above all in the first row.", "CCSD(T)": "On restricted Hartree–Fock orbitals, in x2c-TZVPPall, plus MP2's change on going to x2c-QZVPPall with added diffuse functions. Hf to Hg instead have cc-pwCVTZ-PP and cc-pwCVQZ-PP, with core potentials. The valence is correlated, with any shells just under it, and the rest is frozen. It isn't extrapolated to a complete basis.", "thermal_terms": "An ideal gas at 1 bar, of rigid rotors with PBE0-D3(BJ)'s unscaled harmonic vibrations. The entropy of modes under about 100 cm⁻¹ is damped by Grimme's formula. Only one conformer counts, so entropies and free energies of floppy molecules are rough. All the methods share these terms, and the spin–orbit shift.", "charges_and_bond_orders": "Intrinsic charges and spin populations come from the DFT code's own form of intrinsic atomic orbitals, and bond orders are Wiberg–Mayer indices in similar orbitals.", "spin_orbit_coupling": "Its shift is that of self-consistent two-component PBE0, in a triple-zeta basis with spin–orbit core potentials on heavy atoms. A light degenerate radical has its first-order lowering instead, and a free F, Cl or Br atom has its hydride's shift plus that lowering (an atom's from the DFT code's built-in PBE atom)."}, "check_against_measurements": "This reaction counts as unchecked, as the check had too few cases like it. On 30 measured transition metals' bond enthalpies (nearly all to F, Cl or methyl, and none of them to Zr or Hf), ωB97M-V is off by a mean of 18 kJ/mol (4.8%), and passes the marks that were set beforehand.", "check_of_the_search": "Of 139 random reactions that were searched again, with 2.5 times the effort and other random starts, 0 of 263 species and 2 of 32 saddles came out over 4 kJ/mol lower. The largest fall in a barrier was 41 kJ/mol (13%). The reaction enthalpies moved by a mean of 0.1 kJ/mol (0.04%). That leaves out 1 whose repeat hadn't ended.", "products_less_reactants": {"enthalpy_at_298_K_kJ_per_mol": {"ωB97M-V": 505.4, "PBE0-D3(BJ)": 499.8, "r²SCAN-D4": 492.7, "ωB97M(2)": 508.6, "CCSD(T)": 505.6}, "agreement": "The 5 values agree on its sign. They span 16 kJ/mol, or 3% of ωB97M-V's.", "its_parts_kJ_per_mol": {"ωB97M-V electronic energy": 514.5, "spin–orbit shift": -0.6, "PBE0-D3(BJ) zero-point energy": -9.5, "heating to 298 K": 1.0}, "PBE0-D3(BJ)_entropy_at_298_K_J_per_mol_K": 174, "ωB97M-V_Gibbs_energy_at_1_bar_kJ_per_mol": {"298 K": 454, "500 K": 416, "700 K": 378}, "D3(BJ)_dispersion's_part_of_PBE0's_value_kJ_per_mol": 7.9}, "the_broken_bond_in_PBE0-D3(BJ)": {"ligand": "NCO", "distances_Å": {"Zr–N": 2.078}, "bond_order": 0.72, "relaxed_force_constant_N_per_m": 259, "ligand's_intrinsic_charge_e": -0.52, "ligand's_Bader_charge_e": -0.73, "electronic_energy_to_part_the_unrelaxed_fragments_kJ_per_mol": 535, "their_relaxation_afterwards_kJ_per_mol": {"the rest": -24, "the ligand": -2}}, "ceilings_on_the_rate": {"method": "A rough ceiling, as no path was searched: the equilibrium constant, times the rate at which the two products would rejoin if every collision of hard spheres 5 Å across did so, and at most kT/h. A barrier to rejoining, a change of spin or the need to line up makes the real rate lower, perhaps by powers of ten. It's the forward rate alone, in the high-pressure limit, so a small molecule at a reactor's pressure can be far slower, and a surface far faster. The rates aren't checked against measurements, and an error of 10 kJ/mol changes one 8-fold at 300 °C. The methods share their entropies, whose error can be tenfold too, and isn't in the spread.", "200 °C": {"log10_of_the_rate_per_s": {"ωB97M-V": -36.6, "PBE0-D3(BJ)": -36.0, "r²SCAN-D4": -35.2, "ωB97M(2)": -37.0, "CCSD(T)": -36.7}, "spread_across_methods_in_powers_of_ten": 1.8, "in_ωB97M-V": {"set_by": "the products' parting", "ΔH_kJ_per_mol": 504, "log10_of_the_prefactor_of_exp(−ΔH/RT)_per_s": 19.0}}, "300 °C": {"log10_of_the_rate_per_s": {"ωB97M-V": -26.9, "PBE0-D3(BJ)": -26.3, "r²SCAN-D4": -25.7, "ωB97M(2)": -27.1, "CCSD(T)": -26.9}, "spread_across_methods_in_powers_of_ten": 1.4, "in_ωB97M-V": {"set_by": "the products' parting", "ΔH_kJ_per_mol": 503, "log10_of_the_prefactor_of_exp(−ΔH/RT)_per_s": 19.0}}, "400 °C": {"log10_of_the_rate_per_s": {"ωB97M-V": -20.0, "PBE0-D3(BJ)": -19.5, "r²SCAN-D4": -19.0, "ωB97M(2)": -20.2, "CCSD(T)": -20.0}, "spread_across_methods_in_powers_of_ten": 1.2, "in_ωB97M-V": {"set_by": "the products' parting", "ΔH_kJ_per_mol": 502, "log10_of_the_prefactor_of_exp(−ΔH/RT)_per_s": 19.0}}}, "species": [{"species": "Zr(NCO)(OMe)3", "name": "(isocyanato)trimethoxozirconium", "formula": "C4H9NO4Zr", "spin": "singlet", "starts_relaxed": {"by the learned potential": 32, "by DFT, until clearly higher": 1}, "in_PBE0-D3(BJ)": {"bonds_to_the_centre": [{"ligand": "NCO", "count": 1, "distances_Å": {"Zr–N": 2.078}, "bond_order": 0.72, "relaxed_force_constant_N_per_m": 259, "ligand's_intrinsic_charge_e": -0.52}, {"ligand": "OMe", "count": 3, "distances_Å": {"Zr–O": 1.91}, "bond_order": 1.01, "relaxed_force_constant_N_per_m": 398, "ligand's_intrinsic_charge_e": -0.36}], "angles_degrees": {"N–Zr–O": [109], "O–Zr–O": [110]}, "centre's_charge_e": {"intrinsic": 1.61, "Bader": 2.64}, "dipole_moment_D": 4.67, "highest_filled_level_eV": -7.92, "orbital_gap_eV": 7.46, "zero_point_energy_kJ_per_mol": 360.9, "entropy_at_298_K_J_per_mol_K": 528, "strongest_harmonic_infrared_bands_[cm⁻¹,km/mol]": [[534, 262], [1207, 1371], [1252, 258], [2342, 2031], [3014, 312]], "atoms_Å": "Zr 0.000 0.000 0.000; O -3.513 -0.683 2.638; C -2.586 -0.507 1.945; N -1.637 -0.328 1.237; C -0.361 -1.630 -2.844; O -0.251 -0.968 -1.627; H -0.435 -0.914 -3.668; H 0.511 -2.267 -3.017; H -1.255 -2.260 -2.854; C 2.779 -1.011 1.459; O 1.580 -0.603 0.888; H 3.441 -0.155 1.620; H 3.292 -1.728 0.810; H 2.595 -1.491 2.425; C 0.306 3.211 -0.682; O 0.130 1.870 -0.367; H 0.312 3.355 -1.767; H -0.507 3.809 -0.259; H 1.253 3.582 -0.278"}}, {"species": "Zr(OMe)3", "name": "trimethoxozirconium", "formula": "C3H9O3Zr", "spin": "doublet", "⟨S²⟩_in_ωB97M-V": 0.751, "starts_relaxed": {"by the learned potential": 32, "by DFT, until clearly higher": 1}, "in_PBE0-D3(BJ)": {"bonds_to_the_centre": [{"ligand": "OMe", "count": 3, "distances_Å": {"Zr–O": 1.922}, "bond_order": 0.99, "relaxed_force_constant_N_per_m": 376, "ligand's_intrinsic_charge_e": -0.39}], "angles_degrees": {"O–Zr–O": [120]}, "centre's_charge_e": {"intrinsic": 1.18, "Bader": 2.04}, "centre's_intrinsic_spin_population": 1.05, "dipole_moment_D": 0.02, "highest_filled_level_eV": -4.37, "orbital_gap_eV": 3.2, "zero_point_energy_kJ_per_mol": 324.6, "entropy_at_298_K_J_per_mol_K": 470, "strongest_harmonic_infrared_bands_[cm⁻¹,km/mol]": [[526, 232], [1181, 38], [1207, 1422], [3007, 354], [3076, 207]], "atoms_Å": "Zr 0.000 0.000 0.000; C -3.122 -0.926 0.592; O -1.811 -0.550 0.332; H -3.511 -0.404 1.472; H -3.182 -2.003 0.779; H -3.768 -0.691 -0.260; C 1.461 -0.836 -2.849; O 0.862 -0.477 -1.650; H 1.580 0.039 -3.496; H 0.855 -1.576 -3.383; H 2.452 -1.267 -2.674; C 1.647 1.797 2.238; O 0.945 1.039 1.312; H 1.871 1.204 3.130; H 1.061 2.669 2.547; H 2.593 2.152 1.817"}}, {"species": "NCO", "name": "the neutral radical of the isocyanato ligand", "formula": "CNO", "smiles": "[N]=C=O", "spin": "doublet", "⟨S²⟩_in_ωB97M-V": 0.764}], "run_times": ["search over shapes, conformers and spins, with the learned potential OrbMol-v2, 3 runs (3 to 19 atoms): 10 to 110 s each on 4 vCPUs (AMD EPYC).", "PBE0-D3(BJ) relaxations and vibrations, in the DFT code, 2 runs (16 to 19 atoms): 260 to 295 s each on 8 vCPUs (AMD EPYC).", "single points in four functionals, with PBE0's charges and bond orders, in the DFT code, 2 runs (16 to 19 atoms): 188 to 196 s each on 8 vCPUs (AMD EPYC).", "PBE0-D3(BJ) relaxations and vibrations, in the DFT code (3 atoms): 67 s on 4 vCPUs (Intel Xeon).", "single points in four functionals, with PBE0's charges and bond orders, in the DFT code (3 atoms): 20 s on 4 vCPUs (AMD EPYC).", "PBE0 single points without and with spin–orbit coupling, in the DFT code (19 atoms): 18 s on 8 vCPUs (AMD EPYC).", "CCSD(T) in a triple-zeta basis, and MP2 in a quadruple-zeta one, in the DFT code, 2 runs (16 to 19 atoms): 717 to 980 s each on 32 vCPUs (AMD EPYC).", "PBE0 single points without and with spin–orbit coupling, in the DFT code, 2 runs (3 to 16 atoms): 14 to 193 s each on 4 vCPUs (AMD EPYC).", "CCSD(T) in a triple-zeta basis, and MP2 in a quadruple-zeta one, in the DFT code, in which at least one calculation stopped for want of memory (16 atoms): 143 s on 16 vCPUs (AMD EPYC).", "CCSD(T) in a triple-zeta basis, and MP2 in a quadruple-zeta one, in the DFT code (3 atoms): 20 s on 4 vCPUs (AMD EPYC).", "PBE0-D3(BJ) single points of the two unrelaxed fragments, in the DFT code (16 atoms): 21 s on 8 vCPUs (AMD EPYC)."]}